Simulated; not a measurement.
{"formula": "RbBiSnS3", "space_group": "P2_1/m", "property": "relaxed structure and formation energy", "method": {"name": "r²SCAN+rVV10", "program": "dft", "known_error": "On layered crystals in our tests, it missed measured formation enthalpies by 0.08 eV per atom and volumes by 1.9% on average. Its competing phases and elements may have used any of our builds. Put on one zero, their energies agreed within 0.13 meV per atom in nine of ten, but about one magnetic run in fifty ended in another state."}, "notes": ["The values with spin–orbit coupling rest on a further run, with no atom moved. All the others leave it out. In our tests on four compounds of Pb, formation energies lay 0.12 eV per atom below measured enthalpies on average without the coupling, and 0.03 below with it.", "The hull is built from a list of measured and predicted phases of these elements, in the same method. Most of those were relaxed by a learned potential and then loosely by DFT, which in a few left the potential's cell as it was.", "Without spin–orbit coupling, which lowers free atoms of Tl, Pb, Bi and Po, the cohesive energy is too high.", "A label such as S1 counts that element's sites, in the structure's order.", "Our list of phases has no other structure of this formula, so none was compared.", "Without spin–orbit coupling, the gap in r²SCAN+rVV10 of a compound of Pb, Bi or Po can be far wider than the real one, as it is in PbTe and Bi₂Te₃.", "With spin–orbit coupling a gap in r²SCAN+rVV10 is usually too narrow, so it needn't be nearer the real one than the gap without."], "caution": "Some of these results are doubtful; see the notes after them.", "values": {"formation_energy_eV_per_atom": -0.763, "energy_above_hull_meV_per_atom": 34, "cohesive_energy_eV_per_atom": 3.44, "band_gap_eV": 1.53, "gap_is_direct": false, "least_direct_gap_eV": 1.77, "density_g_per_cm3": 4.81, "volume_Å3_per_atom": 29.32, "magnetic_order": "none", "formation_energy_with_spin_orbit_eV_per_atom": -0.702, "band_gap_with_spin_orbit_eV": 1.18, "least_direct_gap_with_spin_orbit_eV": 1.38, "dimensions_of_bonding": 2, "is_polar": false, "nearest_neighbours_Å": {"Sn–S": 2.6, "Bi–S": 2.81, "Rb–S": 3.28}, "neighbours": {"Rb": "6 S at 3.28 to 3.44 Å", "Bi": "6 S at 2.81 to 2.85 Å [BiS₆ octahedron, angles 83 to 93°]", "Sn": "3 S (1 at 2.60 and 2 at 2.63 Å) [SnS₃ trigonal pyramid]", "S1": "3 Bi (1 at 2.82 and 2 at 2.84 Å) and 3 Rb (2 at 3.39 and 1 at 3.44 Å)", "S2": "1 Sn at 2.60 Å, 2 Bi at 2.81 Å and 2 Rb at 3.29 Å", "S3": "2 Sn at 2.63 Å, 1 Bi at 2.85 Å and 1 Rb at 3.28 Å"}, "shortest_distances_of_other_pairs_Å": {"Bi–Bi": 3.92, "Bi–Sn": 3.95, "Rb–Bi": 3.97, "Rb–Rb": 3.99, "Sn–Sn": 3.99}, "lowest_mixture_of_other_formulas": [{"formula": "RbBiS2", "space_group": "R-3m", "share_of_atoms": 0.667, "formation_energy_eV_per_atom": -0.934, "structure_is_from": "the Materials Project"}, {"formula": "SnS", "space_group": "Pnma", "share_of_atoms": 0.333, "formation_energy_eV_per_atom": -0.522, "structure_is_from": "the Materials Project"}], "energy_above_that_mixture_meV_per_atom": 34}, "structure": {"cell": {"a": 7.904, "b": 3.993, "c": 11.703, "beta": 107.71}, "sites": [["Rb", "2e", 0.0866, 0.25, 0.1851], ["Bi", "2e", 0.5716, 0.25, 0.1514], ["Sn", "2e", 0.2906, 0.25, 0.5428], ["S", "2e", 0.2636, 0.25, 0.9507], ["S", "2e", 0.5664, 0.25, 0.7334], ["S", "2e", 0.8511, 0.25, 0.3727]], "relaxed_in": "r²SCAN+rVV10", "before_relaxation": {"source": "a calculated one from the Alexandria database", "space_group": "P2_1/m", "cell": {"a": 8.365, "b": 4.102, "c": 12.142, "beta": 109.29}, "sites": [["Rb", "2e", 0.0374, 0.25, 0.2304], ["Bi", "2e", 0.5244, 0.25, 0.1463], ["Sn", "2e", 0.4013, 0.25, 0.5678], ["S", "2e", 0.2893, 0.25, 0.9157], ["S", "2e", 0.6436, 0.25, 0.7636], ["S", "2e", 0.7599, 0.25, 0.3776]]}}, "notes_on_the_results": {"notes": ["DFT reaches this structure both by itself and after a learned potential has taken the relaxation's first steps. No distortion of lower symmetry was looked for, except any that an order of spins or orbitals brings, so the crystal may be unstable against one.", "The crystal's relaxation moved far from the starting structure.", "Through its 6 S, Bi shares edges with 4 Bi and 2 Sn. Through its 3 S, Sn shares edges with 2 Bi, and corners with 2 Sn (Sn–S–Sn 99°). That count leaves out Rb.", "The strongest bonds, judged by their lengths, form layers, and the shortest contact between those is Sn–S at 3.44 Å.", "The formation energy is relative to bcc Rb, rhombohedral Bi, grey Sn and orthorhombic S₈.", "No moments survive from a start with parallel spins.", "The band gap is indirect, from a point near k = (0.5, 0.1, 0) to the zone-boundary point k = (0.5, 0, −0.5). The least direct gap lies at a point near k = (0.29, 0, 0.24). Here k is in the reciprocal axes of the conventional cell."]}, "run_times": {"relaxation_and_ground_state": ["The learned potential PET-MAD, first guess at the structure, which DFT may not use (12 atoms): 11 s on 4 vCPUs (Intel Xeon).", "r²SCAN+rVV10 single point, 3 runs (12 atoms): from 5 s (18 k-points) to 12 s (24 k-points, spin-polarised) on 4 vCPUs (AMD EPYC), summing to 28 s.", "r²SCAN+rVV10 single point (12 atoms, 120 k-points): 5 s on 16 vCPUs (AMD EPYC).", "r²SCAN+rVV10 relaxation, 3 runs (12 atoms): from 4 s (24 k-points, 2 steps) to 23 s (24 k-points, 19 steps) on 16 vCPUs (AMD EPYC), summing to 37 s.", "r²SCAN+rVV10 relaxation (12 atoms, 18 k-points, 10 steps): 18 s on 4 vCPUs (AMD EPYC).", "r²SCAN+rVV10 single point with band energies, 3 runs (12 atoms, 24 k-points): from 4 s (bands at 34 k-points) to 9 s (bands at 89 k-points) on 16 vCPUs (AMD EPYC), summing to 18 s.", "r²SCAN+rVV10 single point with band energies (12 atoms, 24 k-points, bands at 9 k-points): 15 s on 4 vCPUs (Intel Xeon).", "r²SCAN+rVV10+SOC single point with band energies, 2 runs (12 atoms, 18 k-points): 9 s (bands at 15 k-points) and 13 s (with a search for the band edges over many further k-points) on 16 vCPUs (AMD EPYC).", "Together these used 27 vCPU-minutes."]}}